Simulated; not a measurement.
{"formula": "MnInF3", "space_group": "P-1", "property": "surface energy and band edges", "of": {"face": "(1 0 0)", "termination": "In, with F at 0.18 Å beneath it as cut"}, "method": {"name": "r²SCAN+U+rVV10 (U = 1.7 eV on Mn) on a slab, with HSE06 for the band edges that are marked so", "program": "dft", "known_error": "Magnets with a gap are untested, and on ten faces of other crystals ionisation energies were on average 0.8 eV too low in r²SCAN and 0.4 eV off in HSE06, and up to 1.7 and 1.1 too low. No slab in those tests had a U."}, "notes": ["The slab was started in the crystal's magnetic order, and no other was tried at the face.", "The moments are sizes, for each element's outermost atoms, however deep those lie. Each is within a sphere whose radius is about 0.4 of its atom's shortest bond, so a change in that bond at the face changes the value by that alone.", "The cut breaks 5.0 Mn–F (2.18 Å) bonds per nm², for the two new faces together.", "With a U, the d or f electrons at a face may have several states, and no other was sought.", "The slab is bare and stoichiometric. A learned potential (PET-OMat) chose its cut and starting positions, from which r²SCAN+U+rVV10 relaxed it, with its middle held. A reconstruction may have been missed.", "The remaining notes are on the crystal's structure and ground state.", "In our tests on five chlorides and bromides, the gap in r²SCAN with a U was up to 1.5 eV too narrow. We have tested no fluoride, whose gap may be several eV too narrow.", "r²SCAN+U+rVV10 can choose the wrong magnetic order, or give one to a crystal that really has none."], "caution": "The crystal's structure or ground state is in some doubt; see the notes after the results.", "structure": {"cell": {"a": 4.272, "b": 5.878, "c": 6.909, "alpha": 98.72, "beta": 92.99, "gamma": 109.55}, "sites": [["Mn", "2i", 0.1203, 0.2687, 0.4209], ["In", "2i", 0.3852, 0.7628, 0.1047], ["F", "2i", 0.0489, 0.893, 0.3295], ["F", "2i", 0.0711, 0.3636, 0.146], ["F", "2i", 0.3416, 0.6496, 0.554]], "relaxed_in": "r²SCAN+U+rVV10 (U = 1.7 eV on Mn)", "starting_structure": "a calculated one from the Alexandria database", "slab": {"atoms": 100, "thickness_A": 20.0, "surface_cell": {"a": 5.88, "b": 13.82, "gamma": 98.7}}}, "values": {"surface_energy_J_per_m2": 0.28, "ionisation_energy_eV": 4.89, "electron_affinity_eV": 3.36, "ionisation_energy_hse06_eV": 5.04, "electron_affinity_hse06_eV": 2.99, "gap_at_face_eV": 1.54, "tensile_surface_stress_averaged_over_directions_N_per_m": 0.5, "outer_atoms_move_out_from_slab_middle_A": {"In": 0.16}, "moment_within_spheres_of_topmost_atoms_μB": {"Mn": 4.11}, "their_moment_within_spheres_in_the_crystal_μB": {"Mn": 4.22}}, "ground_state": {"method": "r²SCAN+U+rVV10", "program": "dft", "energy_above_hull_meV_per_atom": 88, "magnetic_order": "antiferromagnetic"}, "notes_on_the_results": {"notes": ["The remaining notes are on the crystal's structure and ground state.", "The crystal's relaxation began in space group C2/m with 10 atoms in the primitive cell, and didn't keep that symmetry.", "Another structure of this formula, one from the Materials Project in space group R3m, lies 33 meV per atom below the crystal."]}, "run_times": {"this_property": ["The learned potential PET-OMat, first guess at the structure, which DFT may not use (20 atoms): 12 s on 4 vCPUs (AMD EPYC).", "The learned potential PET-OMat, screening and relaxations of candidate slabs, 4 runs: from 1.7 min (at most 96 atoms, 1 face) to 6.9 min (at most 96 atoms, 12 faces) on 16 vCPUs (AMD EPYC), summing to 15 min.", "r²SCAN+U+rVV10 relaxation in a fixed cell, 9 runs (6 k-points, spin-polarised, cell with vacuum): from 34 s (40 atoms, 7 steps) to 2.1 min (100 atoms, 8 steps) on 16 vCPUs (AMD EPYC), summing to 10 min.", "r²SCAN+U+rVV10 single point, 16 runs (spin-polarised): from 8 s (20 atoms, 45 k-points) to 89 s (100 atoms, 8 k-points, cell with vacuum) on 16 vCPUs (AMD EPYC), summing to 8.5 min.", "r²SCAN+U+rVV10 single point with band energies, 5 runs (spin-polarised): from 9 s (20 atoms, 36 k-points, bands at 1 k-point) to 4.2 min (100 atoms, 8 k-points, bands at 22 k-points, cell with vacuum) on 16 vCPUs (AMD EPYC), summing to 9.2 min.", "HSE06 single point with band energies (20 atoms, 36 k-points, bands at 3 k-points, spin-polarised): 58 s on 16 vCPUs (AMD EPYC).", "HSE06 single point, 4 runs (spin-polarised, cell with vacuum): from 64 s to 3.3 min (both of those: 40 atoms, 4 k-points) on 16 vCPUs, summing to 8.8 min.", "Together these used 14 vCPU-hours.", "These runs were for 5 cuts of its faces together."]}}